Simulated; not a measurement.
{"formula": "LaNiAuSn2", "space_group": "P4/nmm", "property": "electric field gradients and quadrupole couplings", "method": {"name": "r²SCAN", "program": "our DFT code", "known_error": "These runs use's own PAW data, which differ from the ground state's."}, "notes": ["The gradients are for atoms at rest. Vzz is the tensor's principal value of largest size. A coupling is the size of eQVzz/h, for the isotope's tabulated quadrupole moment Q (Stone, IAEA, INDC(NDS)-0833, 2021). A site's number counts its element's sites in the structure's order.", "Spin–orbit coupling is left out, which can move the gradients at and beside Au and Sn. In our tests it moved some heavy elements' by next to nothing, and Bi's in Bi₂Se₃ by over half."], "caution": "Some of these results are doubtful; see the notes after them.", "values": {"sites": {"La": {"Vzz_1e21_V_per_m2": 2.06, "asymmetry": 0.0, "isotope": "139La", "quadrupole_coupling_size_MHz": 10.2, "highest_NQR_line_MHz": 2.2}, "Ni": {"Vzz_1e21_V_per_m2": -1.29, "asymmetry": 0.0, "isotope": "61Ni", "quadrupole_coupling_size_MHz": 5.06, "highest_NQR_line_MHz": 2.53}, "Au": {"Vzz_1e21_V_per_m2": -14.1, "asymmetry": 0.0, "Vzz_axis": "along c", "isotope": "197Au", "quadrupole_coupling_size_MHz": 186, "highest_NQR_line_MHz": 93.0}, "Sn1": {"Vzz_1e21_V_per_m2": -11.3, "asymmetry": 0.0}, "Sn2": {"Vzz_1e21_V_per_m2": -1.88, "asymmetry": 0.0}}}, "structure": {"origin_choice": 2, "cell": {"a": 4.585, "c": 10.452}, "sites": [["La", "2c", 0.25, 0.25, 0.2518], ["Ni", "2c", 0.25, 0.25, 0.6109], ["Au", "2a", 0.75, 0.25, 0], ["Sn", "2b", 0.75, 0.25, 0.5], ["Sn", "2c", 0.25, 0.25, 0.8479]], "relaxed_in": "r²SCAN", "starting_structure": "a calculated one from the Open Quantum Materials Database"}, "ground_state": {"method": "r²SCAN", "program": "our DFT code", "energy_above_hull_meV_per_atom": 0, "magnetic_order": "none"}, "notes_on_the_results": {"notes": ["By Löwdin's projections in our DFT code, Au's d orbitals hold 9.65 electrons, and dxy + dx²−y² − (dxz + dyz)/2 − dz² is +0.04, with z along the axis of Vzz. These counts move charge from anions to cations, so they compare only between sites with like neighbours, and to about 0.03 electron. A positive imbalance makes Vzz more positive, but uneven p orbitals, which aren't counted, often outweigh it.", "The gradient at Au is less sure than the known error says. Those of linear gold(I) were 11 to 38% too small, and those of square-planar gold(III) up to 1.9 mm/s off, most of all where the measured one is near zero.", "The gradient at Ni is less sure than the known error says. In our repeats of gradients over 0.3 × 10²¹ V/m² that passed our other checks, our DFT code's and VASP's sizes differed by over a quarter at 17 of 48 sites of Ni, against 4% of the sites of most other elements.", "At La, Ni, Sn1 and Sn2, a coarser mesh of k-points may change the gradient by up to a quarter, or by 0.04 × 10²¹ V/m² where it is small."]}, "run_times": {"this_property": ["Our DFT code, r²SCAN single point with electric field gradients (10 atoms, 1,800 k-points): 3.1 min on 4 vCPUs (Intel Xeon).", "Our DFT code, r²SCAN single point with electric field gradients on a coarser k-mesh as a check (10 atoms, 800 k-points): 62 s on 4 vCPUs (Intel Xeon).", "Our DFT code, r²SCAN single point (10 atoms, 384 k-points): 31 s on 4 vCPUs (AMD EPYC).", "Together these used 18 vCPU-minutes."]}}